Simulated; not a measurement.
{"formula": "BaZnP2O7", "space_group": "P-1", "property": "refractive index and optical absorption", "method": {"name": "r²SCAN by independent particles, moved to HSE06's gap, without excitons, local fields, phonons or spin–orbit coupling", "program": "dft", "known_error": "In our tests on 54 crystals with direct gaps over 1.2 eV, it missed the refractive index measured below the gap by 3% on average, while Abbe numbers were about a quarter too high, and absorption near the edge was often only half the measured."}, "notes": ["The onsets share the error of HSE06's gap. In our tests on 19 crystals other than halides to which it gave over 6 eV, HSE06 missed the measured gap, mostly an edge of absorption, by 0.65 eV on average, and was usually too narrow.", "The remaining notes are on the crystal's structure and ground state.", "The gap in r²SCAN is typically 20 to 30% too narrow, by our tests."], "values": {"refractive_index_at_long_wavelengths": 1.67, "electronic_permittivity": 2.78, "refractive_index_at_589_nm": 1.68, "refractive_index_at_589_nm_by_polarisation": {"at 16° from b": 1.67, "at 37° from c": 1.68, "at 47° from a": 1.69}, "birefringence_at_long_wavelengths": 0.026, "birefringence_at_589_nm": 0.027, "abbe_number": 75, "onset_of_direct_absorption_at_1_per_μm_eV": 7.29, "onset_above_band_gap_eV": 0.78, "onset_of_direct_absorption_at_10_per_μm_eV": 8.02, "direct_absorption_at_589_nm_per_μm": 0, "efficiency_of_an_ideal_solar_cell_0.5_μm_thick_by_direct_absorption_percent": 0.0}, "structure": {"cell": {"a": 5.311, "b": 7.36, "c": 7.595, "alpha": 102.57, "beta": 92.53, "gamma": 94.12}, "sites": [["Ba", "2i", 0.2015, 0.2766, 0.4318], ["Zn", "2i", 0.2006, 0.1119, 0.8947], ["P", "2i", 0.2974, 0.7689, 0.2854], ["P", "2i", 0.2947, 0.6888, 0.8997], ["O", "2i", 0.0678, 0.8856, 0.2974], ["O", "2i", 0.1112, 0.8449, 0.9061], ["O", "2i", 0.2146, 0.522, 0.7532], ["O", "2i", 0.2702, 0.6275, 0.0899], ["O", "2i", 0.2954, 0.6519, 0.4257], ["O", "2i", 0.4315, 0.2313, 0.1034], ["O", "2i", 0.4557, 0.1088, 0.7034]], "relaxed_in": "r²SCAN", "starting_structure": "a measured one from the Crystallography Open Database"}, "ground_state": {"method": "r²SCAN", "program": "dft", "energy_above_hull_meV_per_atom": 0, "magnetic_order": "none"}, "notes_on_the_results": {"notes": ["Every transition is moved up by 1.25 eV, which makes the least direct gap 6.51 eV, as in HSE06. That is also its band gap.", "The transition across r²SCAN's least direct gap, at Γ, is forbidden or nearly so: its Kane energy 2|p|²/m is under 0.01 eV. The first transition at that point whose mean Kane energy is 1 eV or more lies 1.10 eV higher.", "Direct absorption that is under 1 per μm, but can still matter in a thick piece, begins at the least direct gap of 6.51 eV.", "Some polarisation reaches 1 per μm at 7.10 eV, and at 7.63 eV all of them do, a spread of 0.53 eV.", "Up to 14 eV, the mean ε₂, smoothed, has a peak of 3.4 at 12.3 eV."]}, "run_times": {"this_property": ["HSE06 single point with band energies (22 atoms, 24 k-points, bands at 1 k-point): 54 s on 16 vCPUs (AMD EPYC).", "r²SCAN single point with independent-particle optics, 2 runs (22 atoms, 60 k-points): 19 s (1 k-point for the optics, 51 empty bands) and 3.2 min (74 empty bands) on 16 vCPUs (AMD EPYC).", "Together these used 70 vCPU-minutes."]}}